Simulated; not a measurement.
{"formula": "Bi2Sb2Te3", "space_group": "R-3m", "property": "phonon-limited electrical resistivity", "method": {"name": "An attempt at harmonic phonons and their coupling to the electrons by linear response in r²SCAN, without spin–orbit coupling", "program": "dft", "known_error": "In our tests it gave 0.35 to 1.6 times the measured resistivities of 37 compounds, and typically 0.85 times."}, "notes": ["The run wasn't on the structure given, but on the one to which it relaxes again in r²SCAN without dispersion forces."], "caution": "The crystal's structure or ground state is in some doubt; see the notes after the results.", "structure": {"cell": {"a": 4.372, "c": 42.358}, "sites": [["Bi", "6c", 0, 0, 0.1468], ["Sb", "6c", 0, 0, 0.2879], ["Te", "3a", 0, 0, 0], ["Te", "6c", 0, 0, 0.4181]], "relaxed_in": "r²SCAN+rVV10", "starting_structure": "a calculated one from the Materials Project"}, "values": {"resistivity_300K_microohm_cm": null}, "ground_state": {"method": "r²SCAN+rVV10", "program": "dft", "energy_above_hull_meV_per_atom": 95, "magnetic_order": "none"}, "notes_on_the_results": {"notes": ["No value is given. On its mesh of k-points, and without spin–orbit coupling, r²SCAN gives it a gap of about 0.5 eV, so the linear response wasn't started. The crystal may be a semiconductor, or a semimetal whose small pockets that mesh misses.", "The remaining notes are on the crystal's structure and ground state.", "The ground state's bands, in r²SCAN+rVV10, touch or overlap only slightly, and that functional can close a real gap."]}, "run_times": {"this_property": ["r²SCAN single point (7 atoms, 49 k-points): 7 s on 4 vCPUs (Intel Xeon).", "r²SCAN relaxation, 2 runs (7 atoms): 17 s (100 k-points, 5 steps) and 29 s (196 k-points, 7 steps) on 4 vCPUs (Intel Xeon).", "Together these used 3.5 vCPU-minutes."]}}